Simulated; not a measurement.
{"formula": "MgMnRh2", "space_group": "P4/mmm", "property": "magnetic moments under pressure", "method": {"name": "r²SCAN, from cells of slightly less and more volume with the shape and atoms relaxed, at 0 K", "program": "dft", "known_error": "In our tests of r²SCAN on three strongly magnetic metals, the net moment's fall with pressure was within 12% of the measured one in two of them, but three times too small in YFe₂, and in 29 crystals whose d ln m/d ln V was 1 or more, another meta-GGA found no magnetic order in half, and typically differed by a factor of two in the rest."}, "notes": ["The remaining notes are on the crystal's structure and ground state.", "r²SCAN can give a metal moments that are too large, or that the real one lacks, and can choose the wrong order."], "values": {"log_moment_slope_with_log_volume": 0.57, "hydrostatic_bulk_modulus_GPa": 151}, "structure": {"cell": {"a": 4.311, "c": 3.054}, "sites": [["Mg", "1a", 0, 0, 0], ["Mn", "1c", 0.5, 0.5, 0], ["Rh", "2e", 0, 0.5, 0.5]], "relaxed_in": "r²SCAN", "starting_structure": "a calculated one from the Open Quantum Materials Database"}, "ground_state": {"method": "r²SCAN", "program": "dft", "energy_above_hull_meV_per_atom": 0, "magnetic_order": "antiferromagnetic"}, "notes_on_the_results": {"notes": ["With 2% less and more volume (steps of 0.02 in ln V), and the shape and atoms relaxed, in the same magnetic order, the pressure changes by +3.17 and −2.88 GPa, which is a bulk modulus of 151 GPa. Each 1% of volume changes a by 0.33% and c by 0.34%.", "The integral of the spin density's size, which is 1.11 μB per atom, changes by −1.15% when squeezed and by +1.13% when stretched, so d ln m/d ln V is 0.57."]}, "run_times": {"this_property": ["r²SCAN relaxation in a fixed cell, 8 runs (16 atoms, 384 k-points, spin-polarised): from 25 s to 75 s (both of those: 1 step) on 16 vCPUs (Intel Xeon), summing to 8.0 min."]}}